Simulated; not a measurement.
{"film": "amorphous In–Ga–Zn oxide (In:Ga:Zn = 2:1:1)", "defect": "one added H", "method": "Plane-wave PAW DFT in VASP 6.6.1, with the potentials In_d, Ga_d_GW, Zn, O and H, at 450 eV, in a periodic amorphous cell of about 72 metal atoms, made self-consistent at the one k-point (¼, ¼, ¼). Each run begins with a rough one in PBEsol, which in a charged cell gives a BRMIX warning, as it starts from neutral atoms. Every run is a single point at a structure that r²SCAN relaxed in our DFT code, in a cell that a learned potential had quenched. A defect's structure is a minimum from a search about one site. It needn't be the lowest there, nor its charge the stable one. The cell has one defect for about 100 O, and a uniform background cancels any charge. Its O are matched to the perfect film's by the least movement, which also names any vacant site, and a distance from the defect is from the nearest of that site and its H. The O K edge is the absorption of X-rays by one O's 1s electron, in the dipole approximation, as the mean of three polarisations. The cell is made self-consistent, without spin, with a whole 1s electron or half of one taken from that O and from the cell, in the meta-GGA r²SCAN or LAK. With that density held, the empty levels are found at four special k-points. A line's energy is its level, plus the cost in total energy of the whole hole in the same functional, plus one constant for each method, which puts crystalline ZnO's highest peak at 537.6 eV, the median of seven published spectra, which span 1.1 eV. Lines are Gaussians, 1 eV wide at half height, and there are no vibrations or excitations of a second electron. Everything is for 528 to 548 eV. The edge is where the cross-section first reaches 0.25 Mb, the mean energy is weighted by it, and a peak is a maximum that stands out by 3% of the highest. An initial-state shift is the depth of r²SCAN's 1s level with no hole, less the mean in the perfect cell. For that, the levels of the half of the atoms that lie furthest from the defect are aligned with the perfect cell's. The O is the hydroxyl's, or at a vacancy the one within 4 Å whose level the vacancy changes most, up or down. It's compared with the O at the same site of the perfect film. A film's spectrum would be the mean over all its O. The initial-state shifts aren't corrected for the charged defect's periodic images or background. In, Ga and Zn count as bonded to O within 2.65, 2.35 and 2.5 Å, and to H within 2.45, 2.2 and 2.25, and H to O within 1.3.", "film's_making": "The film is modelled by 8 cubic, periodic and stoichiometric cells of 171 atoms, with no surface and no hydrogen of their own. A learned potential cooled each from a melt, at 10 K/ps from 1,900 to 700 K, at no pressure. r²SCAN relaxed the cells to zero pressure, though a cube keeps a shear stress of about 1 GPa, and aged them: it put a vacancy (neutral, and +2) or a proton at each O, or a hydride beside each metal atom, relaxed, undid that and relaxed again, and kept any form that was over 0.04 eV lower with no O–O or metal–metal bond. A wider search can still find lower ones. A sputtered or ALD film isn't made so, and its structure may differ.", "known_errors": "At three sites in r²SCAN with a whole hole, a 3×3×3 mesh in place of the four k-points changed the cross-section by 1% on average, and moved the edge and peaks by at most 0.1 eV, though a faint peak can come or go. No larger cell was tried, and no second code has repeated a spectrum.", "lab_check": "Six measured peaks of crystalline β-Ga₂O₃, In₂O₃ and Mg(OH)₂ were compared with our nearest ones. On the scale that we had fixed beforehand, from the highest peaks of ZnO and MgO, r²SCAN's with a whole hole were 1.0 eV off on average, or 30% of the peaks' spacing, which misses our bar of 15%. That matched different peaks of MgO, so after seeing the spectra we set the scale here on ZnO alone. On it the miss is 0.5 eV (15%) with a whole hole in either functional, which is no fresh test. Half a hole does as well on the oxides, but gives no separate first peak in the hydroxide. The heights weren't checked, and we found no measured spectrum of a film like these or of a defect.", "series": "O K edges: added H atoms in amorphous In–Ga–Zn oxide (In:Ga:Zn = 2:1:1)", "cell": {"name": "cell 7, site 90", "atoms_with_no_defect": "In36 Ga18 Zn18 O99", "side_Å": 13.11, "film's_density_g/cm³": 6.1}, "charge": "+1", "hydrogen_is": "a hydroxyl", "atoms_within_4_Å_of_the_defect_or_described_below,_by_their_numbers_in_this_cell,_xyz_in_Å": "H 171: 0.00 0.00 0.00; O 109: 0.03 0.91 0.32; In 20: 0.41 0.85 2.42; O 157: -1.37 -2.28 0.04; In 9: -1.83 1.59 -1.31; O 77: 1.11 -1.59 -1.96; O 72: -0.02 1.42 -2.38; O 141: 2.15 -1.74 0.53; In 7: 1.46 2.17 -1.12; O 90: -2.82 -0.01 -0.55; In 19: 0.55 -2.93 0.08; Ga 41: 2.71 -0.96 -1.03; Ga 40: -2.22 -1.59 -1.44; O 145: 2.93 0.77 -1.50; O 99: -1.69 -0.80 -3.03; O 122: 2.42 0.44 2.59; In 8: 0.33 -0.29 -3.59; O 147: 2.46 2.62 0.74; O 142: -0.66 -0.44 3.63; O 164: -1.81 3.32 0.02", "about_this_form": ["A wider search in r²SCAN has since found a lower form at this site and charge."], "O": "atom 109", "is": "a hydroxyl's O", "neighbours_(and_how_many_O_each_metal_has)": "In at 2.13 Å (4 O), In at 2.39 Å (6 O), In at 2.57 Å (6 O); H at 0.968 Å", "from_the_defect_Å": 0.97, "in_the_perfect_film": "In at 2.04 Å (4 O), In at 2.16 Å (5 O), In at 2.17 Å (6 O)", "moved_from_there_Å": 0.24, "initial-state_shift_in_r²SCAN_eV": 1.19, "of_which_the_change_from_the_perfect_film_eV": 1.52, "absorption_in_the_perfect_film": {"cross-section_in_Mb_at_every_0.5_eV_from_528_eV": {"r²SCAN, whole hole": "0.00 0.00 0.00 0.01 0.04 0.13 0.29 0.48 0.64 0.74 0.80 0.82 0.81 0.73 0.60 0.61 0.70 0.76 0.72 0.62 0.52 0.48 0.50 0.51 0.50 0.46 0.40 0.37 0.34 0.32 0.33 0.36 0.39 0.43 0.44 0.39 0.34 0.33 0.34 0.35 0.36", "r²SCAN, half a hole": "0.00 0.00 0.00 0.02 0.07 0.16 0.29 0.47 0.65 0.80 0.84 0.88 0.93 0.81 0.72 0.78 0.86 0.91 0.88 0.75 0.63 0.63 0.68 0.70 0.66 0.57 0.50 0.43 0.39 0.38 0.39 0.40 0.45 0.49 0.47 0.42 0.39 0.39 0.39 0.39 0.39", "LAK, whole hole": "0.00 0.00 0.00 0.01 0.07 0.17 0.31 0.46 0.61 0.72 0.80 0.83 0.83 0.74 0.61 0.61 0.69 0.73 0.68 0.58 0.48 0.44 0.46 0.49 0.49 0.45 0.39 0.37 0.34 0.32 0.33 0.36 0.40 0.44 0.43 0.37 0.32 0.31 0.33 0.35 0.35"}, "peaks_in_eV_(and_Mb)": {"r²SCAN, whole hole": "533.7 (0.82), 536.5 (0.76), 539.5 (0.51), 544.8 (0.45)", "r²SCAN, half a hole": "533.9 (0.93), 536.6 (0.91), 539.4 (0.70), 544.5 (0.49)", "LAK, whole hole": "533.7 (0.84), 536.5 (0.73), 539.7 (0.50), 544.7 (0.44)"}, "edge_eV": {"r²SCAN, whole hole": 530.88, "r²SCAN, half a hole": 530.86, "LAK, whole hole": 530.8}, "mean_energy_eV": {"r²SCAN, whole hole": 538.16, "r²SCAN, half a hole": 538.24, "LAK, whole hole": 538.09}}, "absorption_with_the_defect": {"cross-section_in_Mb_at_every_0.5_eV_from_528_eV": {"r²SCAN, whole hole": "0.00 0.00 0.00 0.00 0.00 0.00 0.00 0.01 0.05 0.15 0.29 0.48 0.76 1.15 1.51 1.41 1.05 0.89 0.82 0.76 0.75 0.71 0.61 0.56 0.50 0.44 0.46 0.49 0.46 0.42 0.40 0.39 0.34 0.31 0.33 0.34 0.36 0.38 0.43 0.47 0.48", "r²SCAN, half a hole": "0.00 0.00 0.00 0.00 0.00 0.00 0.00 0.01 0.04 0.10 0.22 0.37 0.53 0.73 0.95 1.08 1.07 1.01 1.08 1.14 1.10 1.00 0.86 0.74 0.62 0.59 0.66 0.66 0.59 0.53 0.50 0.44 0.38 0.37 0.38 0.38 0.38 0.42 0.47 0.49 0.51", "LAK, whole hole": "0.00 0.00 0.00 0.00 0.00 0.00 0.00 0.01 0.06 0.20 0.30 0.46 0.78 1.22 1.54 1.41 1.06 0.90 0.79 0.70 0.70 0.67 0.59 0.54 0.48 0.42 0.42 0.47 0.45 0.40 0.38 0.38 0.35 0.31 0.32 0.35 0.36 0.38 0.41 0.45 0.45"}, "peaks_in_eV_(and_Mb)": {"r²SCAN, whole hole": "535.1 (1.54), 541.4 (0.49)", "r²SCAN, half a hole": "535.7 (1.09), 537.5 (1.14), 541.2 (0.67)", "LAK, whole hole": "535.1 (1.56), 541.6 (0.47)"}, "edge_eV": {"r²SCAN, whole hole": 532.88, "r²SCAN, half a hole": 533.1, "LAK, whole hole": 532.74}, "mean_energy_eV": {"r²SCAN, whole hole": 538.87, "r²SCAN, half a hole": 539.41, "LAK, whole hole": 538.79}}, "change_from_the_perfect_film_eV": {"edge": {"r²SCAN, whole hole": 1.99, "r²SCAN, half a hole": 2.24, "LAK, whole hole": 1.94}, "mean energy": {"r²SCAN, whole hole": 0.71, "r²SCAN, half a hole": 1.17, "LAK, whole hole": 0.69}}, "run_times": ["r²SCAN ground state, with core levels and field gradients, in VASP, 2 runs (171 to 172 atoms): 573 to 644 s each on 16 vCPUs (Intel Xeon).", "r²SCAN single point with a core hole, and its absorption at that density, in VASP, 2 runs (171 to 172 atoms): 2,481 to 4,183 s each on 16 vCPUs (AMD EPYC, Intel Xeon).", "r²SCAN single point with half a core hole, and its absorption at that density, in VASP, 2 runs (171 to 172 atoms): 1,931 to 2,322 s each on 16 vCPUs (AMD EPYC).", "LAK single point with a core hole, and its absorption at that density, in VASP, 2 runs (171 to 172 atoms): 3,614 to 3,758 s each on 16 vCPUs (AMD EPYC).", "LAK ground state, with core levels and field gradients, in VASP, 2 runs (171 to 172 atoms): 830 to 1,135 s each on 16 vCPUs (AMD EPYC)."]}